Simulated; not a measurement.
{"formula": "GaAlO3", "space_group": "Pna2_1", "property": "large polarons", "method": {"name": "r²SCAN, by Fröhlich's model and Feynman's solution of it, from the band masses, the Born charges and the vibrations at Γ", "program": "dft", "known_error": "In our tests on six simple semiconductors and halides, the electrons' coupling lay within 20% of the value that follows from measurements in five (listed by Devreese, arXiv:cond-mat/0004497) and was half of it in CuCl (whose measured phonon we took from memory), and holes, edges of d or f bands and compounds of Pb, Bi or Po weren't tested."}, "notes": ["Masses are in electron masses, at the polar phonons' energy from each band edge, and α is the Fröhlich coupling. The model leaves out short-range forces, which can trap a carrier whatever its α.", "The remaining notes are on the crystal's structure and ground state.", "The gap in r²SCAN is typically 20 to 30% too narrow, by our tests."], "caution": "Some of these results are doubtful; see the notes after them.", "values": {"electron_frohlich_coupling": 1.72, "electron_polaron_binding_meV": 133, "electron_polaron_mass_m_e": 0.47, "hole_frohlich_coupling": 10.3, "hole_polaron_binding_meV": null, "hole_polaron_mass_m_e": null, "mean_longitudinal_polar_phonon_meV": 76}, "structure": {"cell": {"a": 4.931, "b": 8.504, "c": 9.164}, "sites": [["Ga", "4a", 0.1726, 0.032, 0], ["Ga", "4a", 0.19, 0.3516, 0.2147], ["Al", "4a", 0.171, 0.3457, 0.7979], ["Al", "4a", 0.1863, 0.6634, 0.9933], ["O", "4a", 0.0064, 0.173, 0.8577], ["O", "4a", 0.009, 0.4894, 0.3686], ["O", "4a", 0.0236, 0.824, 0.8801], ["O", "4a", 0.1439, 0.3354, 0.604], ["O", "4a", 0.1572, 0.6706, 0.629], ["O", "4a", 0.1568, 0.0072, 0.5977]], "relaxed_in": "r²SCAN", "starting_structure": "a calculated one from the Materials Project"}, "ground_state": {"method": "r²SCAN", "program": "dft", "energy_above_hull_meV_per_atom": 27, "magnetic_order": "none"}, "notes_on_the_results": {"notes": ["ε∞ is 3.43 and ε₀ is 13.1, and 1/ε∞ − 1/ε₀, as a mean over directions, is 0.215. The longitudinal polar modes that screen most lie between 34 and 109 meV. One mean stands for them only roughly.", "Electrons, at Γ: the conductivity mass is 0.34, and α uses ⟨√m⟩² = 0.34. Summed over the polar modes, α is 1.72, and with a mean phonon of 76 meV the length √(ħ/2mω) is 12.2 Å. The polaron is bound by 133 meV, and its mass is 0.47.", "Holes, at Γ: the conductivity mass is 9.5, and α uses ⟨√m⟩² = 12, over 2 bands. Summed over the polar modes, α is 10.34, and with a mean phonon of 76 meV the length √(ħ/2mω) is 2.0 Å. The polaron is bound by 1080 meV, and its mass is 2300. With the band's anisotropy, the coupling is taken to add to the polaron's mass as α = 11.58 would in a round band. The bands' mixing, which is left out, would make the polaron heavier. By direction and band, the masses run from about 4.6 to 42 or more, so one mass stands for them only roughly. The polaron's binding and mass count as no value, since so strongly coupled a carrier may well trap itself and hop, which a large polaron's model doesn't describe."]}, "run_times": {"this_property": ["r²SCAN DFPT Γ-point phonons, permittivity and Born charges with their ground state (40 atoms, 24 k-points, further k-points of its own for the field's response): 5.1 min on 4 vCPUs (AMD EPYC 9R45).", "r²SCAN single point with band energies (40 atoms, 24 k-points, bands at 56 k-points): 31 s on 16 vCPUs (AMD EPYC).", "Together these used 29 vCPU-minutes."]}}